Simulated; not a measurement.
{"formula": "K3YIn2O6", "space_group": "C2/m", "property": "spin–orbit splittings at the band edges", "method": {"name": "r²SCAN with spin–orbit coupling", "program": "dft", "known_error": "In our tests on 11 semiconductors with no atom heavier than tellurium, r²SCAN's split-off energies were typically 5% under the measured ones (in Carrier and Wei, arXiv:cond-mat/0403409), while its gaps are usually too narrow, and its spin splittings have had only one test against measurement (Sakano et al., arXiv:1205.3005)."}, "notes": ["The bands, and so the gap, were made self-consistent with spin–orbit coupling, with no atom moved.", "The crystal has an inversion, which with time reversal keeps every level twofold, so no band's spins are split.", "Coordinates of k are in the reciprocal axes of the conventional cell.", "The remaining notes are on the crystal's structure and ground state.", "The gap in r²SCAN is typically 20 to 30% too narrow, by our tests."], "values": {"r²SCAN_gap_without_the_coupling_eV": 3.21, "r²SCAN_gap_with_the_coupling_eV": 3.21, "valence_top_at": "near k = (0.65, 0.02, −0.04)", "conduction_bottom_at": "Γ", "valence_spin_splitting_meV": 0, "valence_spin_splitting_coefficient_α_eV_Å": 0, "conduction_spin_splitting_meV": 0, "conduction_spin_splitting_coefficient_α_eV_Å": 0}, "structure": {"cell": {"a": 5.805, "b": 10.055, "c": 6.46, "beta": 107.4}, "sites": [["K", "2a", 0, 0, 0], ["K", "4g", 0, 0.331, 0], ["Y", "2d", 0, 0.5, 0.5], ["In", "4h", 0, 0.1666, 0.5], ["O", "4i", 0.2214, 0, 0.688], ["O", "8j", 0.233, 0.3295, 0.6874]], "relaxed_in": "r²SCAN", "starting_structure": "a calculated one from the Alexandria database"}, "ground_state": {"method": "r²SCAN", "program": "dft", "energy_above_hull_meV_per_atom": 23, "magnetic_order": "none"}, "notes_on_the_results": {"notes": ["Without the coupling, neither edge is a threefold level that lies clear of the other bands, so no split-off energy is given."]}, "run_times": {"this_property": ["r²SCAN+SOC single point with band energies (12 atoms, 60 k-points, with a search for the band edges over many further k-points): 21 s on 16 vCPUs (Intel Xeon)."]}}